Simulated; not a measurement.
{"title": "Diffusion of Sn through Nb₄N₃, by Nb vacancies", "series": ["Guests in Nb₄N₃, on the Nb site", "Sn in conducting nitrides, on a metal's site"], "method": "Plane-wave PAW DFT in our DFT code, in a neutral periodic cell of the ideal crystal, of fixed size, at 0 K, with no zero-point energy or spin–orbit coupling. The learned potentials PET-MAD-S 1.6 and PET-OMat-S 1.0 proposed starting structures, and give none of the values. r²SCAN relaxed them with quicker settings: a 2×2×2 k-mesh, a smearing of 0.2 eV, coarser grids, larger cores for a host's late metals, and plane waves that fade out around 390 eV. r²SCAN's energies are single points at those structures, on a 6×6×6 mesh (interpolated from a coarser one) with that cutoff at 510 eV and a search for lower electronic and magnetic states, and are extrapolated from a smearing of 0.1 eV to none. PBEsol, RPBE and optB86b-vdW gave single points on the coarse mesh, with spin only where r²SCAN has moments and with those structures stretched to each one's own lattice, and take r²SCAN's correction for the mesh.", "search": "As the barrier was high, each potential led a search of its own. In the one that is kept, the potential found 48 forms and tried 209 paths between them. Over both, r²SCAN made 58 relaxations, screened the saddles that could matter by single points, and made 42 climbing-image elastic bands, from bent starts. No saddle's vibrations were calculated. The search allows one vacancy, within 5.5 Å of the guest, and at most one host atom on a wrong site, so it leaves out clusters of vacancies. This is diffusion through the perfect lattice, while in a real film grain boundaries are often much faster.", "definitions": "The migration barrier is the highest saddle of the lowest path found on which the guest can travel without end, over the defect's lowest form. The pair has to travel as a whole, so the vacancy must also get round the guest, or leave it and come back. A binding energy is positive where the two attract. The activation energies are the highest saddle over the lone guest on its site, with and without the cost of making the vacancy, and hold at low temperature while few guests are paired. But where a vacancy costs less than the binding energy, most guests on these sites are paired in equilibrium, so the one with equilibrium vacancies counts from the pair, and equals the migration barrier. Clusters aren't allowed for. A guest that prefers another sort of site has to pay that difference too. A removed host atom goes to a reservoir at either of two limits. Each is where the host meets that pure element (body-centred cubic Nb; N₂ gas) or, if that comes first, where the other element's vacancies cost nothing. Each method has its own limits, which are named as in r²SCAN. These are outer bounds, which ignore antisites, the host's other compounds and any that the guest would form. A relaxation volume is by how much the defect would swell the crystal at a fixed shape (which the bulk modulus also assumes), and directions are on the conventional cell's three axes.", "known_errors": "Against measurements, the main method's activation energies with equilibrium vacancies, taken at a pure element's chemical potential or midway between the two and not at these records' narrower limits, were 51% off on average (2.25 eV, and at worst 101% too high, for Mo in MoSi₂) for 10 cases in TiC, ZrC, NbC, NiAl, MoSi₂, TiSi₂, CoSi₂ and TiN, and 9 were too high. That misses our mark for the values. The other functionals erred alike. The cell's size and the search's limits explain a part. The rest, which wasn't tested, is probably that real samples are off stoichiometry, and diffuse by clusters of defects or along boundaries. So diffusion in a real film may be many decades faster. The barrier wasn't checked apart from the other terms. In tests, a final mesh 1.6 times as dense moved 9 barriers by 0.01 eV on average (0.4% of their size, and 0.03 eV at most), and 21 vacancies' formation energies by 0.03 eV on average (1.4% of their size, and 0.13 eV at most). Cells of twice the size moved 14 barriers by 0.09 eV on average (3.0% of their size, and 0.39 eV at most), and 12 vacancies' formation energies by 0.07 eV on average (2.3% of their size, and 0.29 eV at most). VASP in our DFT code's place moved 7 barriers by 0.01 eV on average (0.3% of their size, and 0.02 eV at most), and 4 vacancies' formation energies by 0.01 eV on average (0.3% of their size, and 0.02 eV at most). The search can miss a lower path or form. Of 53 routes that a test searched again, twice as hard and with other potentials, 4 ended with a saddle or a resting form over 0.1 eV lower, and 2 with one that much higher, by up to 23% of the barrier. Binding energies are less sure in proportion. The denser mesh moved 7 of them by 0.03 eV on average (9% of their size, and 0.06 eV at most), and the larger cells moved 10 by 0.04 eV (10%, and 0.14 eV at most).", "doubts": ["Some of these results are doubtful; see the notes after them."], "host": {"name": "Nb₄N₃", "structure": "Nb₄N₃ type, which is rock salt with ordered vacancies on a quarter of the nitrogen sites", "space_group": "I4/mmm (139)", "r²SCAN lattice constants, Å": [4.396, 4.396, 8.615], "r²SCAN bulk modulus, GPa": 299, "supercell": "112 sites, at least 12.31 Å from their images", "formation energy, eV per atom": {"r²SCAN": -1.13, "PBEsol": -1.17, "RPBE": -0.84, "optB86b-vdW": -1.16}, "r²SCAN mean Bader charges, e": {"Nb": 1.36, "N": -1.82}, "r²SCAN chemical potentials, in eV from the pure elements'": {"Nb-rich (where N vacancies cost nothing)": {"Nb": -0.1, "N": -2.51}, "N-rich (where Nb vacancies cost nothing)": {"Nb": -1.73, "N": -0.34}}}, "values": {"migration barrier, eV": {"r²SCAN": 4.13, "PBEsol": 4.27, "RPBE": 3.98, "optB86b-vdW": 4.14}, "vacancy's formation energy, eV": {"against pure Nb": {"r²SCAN": 1.73, "PBEsol": 2.21, "RPBE": 1.45, "optB86b-vdW": 2.07}, "Nb-rich (where N vacancies cost nothing)": {"r²SCAN": 1.63, "PBEsol": 2.2, "RPBE": 1.37, "optB86b-vdW": 2.05}, "N-rich (where Nb vacancies cost nothing)": {"r²SCAN": 0.0, "PBEsol": 0.16, "RPBE": 0.0, "optB86b-vdW": 0.04}}, "activation energy with equilibrium vacancies, eV": {"Nb-rich (where N vacancies cost nothing)": {"r²SCAN": 4.64, "PBEsol": 5.16, "RPBE": 4.21, "optB86b-vdW": 4.93}, "N-rich (where Nb vacancies cost nothing)": {"r²SCAN": 4.13, "PBEsol": 4.27, "RPBE": 3.98, "optB86b-vdW": 4.14}}, "binding energy of the lowest pair, eV": {"r²SCAN": 1.12, "PBEsol": 1.32, "RPBE": 1.15, "optB86b-vdW": 1.26}, "activation energy at a fixed concentration of vacancies, eV": {"r²SCAN": 3.01, "PBEsol": 2.96, "RPBE": 2.83, "optB86b-vdW": 2.88}, "the path's highest hop that moves the guest": {"in which": "the guest moves 2.88 Å", "its top over the lowest pair, eV": {"r²SCAN": 2.22, "PBEsol": 1.94, "RPBE": 1.98, "optB86b-vdW": 2.03}}, "directions": "That barrier is for travel within the (0 0 1) plane or any equivalent. A vacancy that goes further than 5.5 Å from the guest wasn't tried, and might open more directions at that barrier.", "migration barrier in all three dimensions (an upper bound), eV": {"r²SCAN": 4.4, "PBEsol": 4.5, "RPBE": 4.2, "optB86b-vdW": 4.39}, "agreement": "r²SCAN, PBEsol, RPBE and optB86b-vdW put the migration barrier from 3.98 to 4.27 eV, a spread of 7% of r²SCAN's value."}, "rates": {"about": "Each is log₁₀ of a rate in s⁻¹, as ν exp(−E/kT) with that functional's energy. ν is 4.5 THz, the frequency in a sine-shaped well of the limiting hop's r²SCAN height, length and mass. That leaves out the entropy and the number of equivalent hops, which can add two or more decades, and an error of 0.1 eV is 0.75 decades at 400 °C.", "one pair's passages over the highest saddle": {"100 °C": {"r²SCAN": -43.1, "PBEsol": -45.1, "RPBE": -41.1, "optB86b-vdW": -43.3}, "400 °C": {"r²SCAN": -18.3, "PBEsol": -19.4, "RPBE": -17.1, "optB86b-vdW": -18.3}, "800 °C": {"r²SCAN": -6.7, "PBEsol": -7.4, "RPBE": -6.0, "optB86b-vdW": -6.8}}}, "the lowest form, in r²SCAN": {"form": "The guest is on a site of Nb, 0.45 Å from its centre. Empty or shared sites: N (1.7 Å from the guest), Nb (2.7 Å from the guest). An atom of N (4.4 Å from the guest) lies off the sites, 2.12 Å from an atom of Nb.", "guest's nearest atoms' distances, Å": {"N": [2.23, 2.4, 2.51], "Nb": [2.84, 2.84]}, "guest's Bader charge, e": 0.34, "guest's Bader volume, Å³": 19.6, "guest's moment, μB": 0.0, "relaxation volume, Å³": -1.3, "atoms around the guest (x y z from it, Å)": "N -2.16 0.00 0.56; N 0.16 0.00 2.39; N 2.47 0.00 0.44; Nb 0.16 2.26 -1.71; Nb 0.15 -2.26 -1.71; Nb 2.34 0.00 -1.84; Nb -2.07 -2.15 0.38; Nb -2.07 2.15 0.38; Nb 2.41 -2.16 0.42; Nb 2.41 2.16 0.42; Nb 0.17 -2.09 2.54; Nb 0.17 2.10 2.54; Nb -2.04 -0.01 2.73; N -2.03 2.18 -1.70; N -2.03 -2.17 -1.71"}, "the highest saddle, in r²SCAN": {"on a hop in which": "an atom of Nb moves 3.03 Å", "that atom's nearest atoms' distances, Å": {"N": [2.06, 2.52, 2.58, 2.63], "Nb": [2.62]}, "guest's nearest atoms' distances, Å": {"N": [2.24, 2.29, 2.29, 2.35], "Nb": [2.75, 2.9, 2.91]}, "guest's Bader charge, e": 0.71, "guest's Bader volume, Å³": 15.6, "guest's moment, μB": 0.01, "relaxation volume, Å³": 1.6, "atoms around the guest (x y z from it, Å)": "N -0.04 -0.22 2.23; N 2.28 -0.24 -0.06; N -0.08 -0.39 -2.26; N -2.34 -0.27 -0.11; Nb -0.93 -2.44 -0.85; Nb -0.03 2.05 2.05; Nb -0.05 1.94 -2.16; Nb 2.23 1.97 -0.07; Nb -2.25 1.95 -0.07; Nb 2.08 -0.27 -2.35; Nb 2.20 -0.25 2.24; Nb -0.12 -2.42 2.01; Nb -2.26 -0.30 2.18; Nb -2.23 -0.25 -2.36; Nb 2.19 -2.41 -0.11"}, "path": {"about": "Energies here are r²SCAN's with the quicker settings, over form A, which is the lowest with the final ones. These hops can be repeated without end, and each round advances the guest by 3.11 Å along [1 1 0] on average.", "forms": {"A": {"energy, eV": 0.0, "form": "The guest is on a site of Nb, 0.45 Å from its centre. Empty or shared sites: N (1.7 Å from the guest), Nb (2.7 Å from the guest). An atom of N (4.4 Å from the guest) lies off the sites, 2.12 Å from an atom of Nb."}, "B": {"energy, eV": 0.36, "form": "The guest lies off the sites, 1.03 Å from the nearest. Empty or shared sites: Nb (1.0 Å from the guest), N (1.6 Å from the guest), Nb (2.0 Å from the guest). An atom of N (4.2 Å from the guest) lies off the sites, 2.13 Å from an atom of Nb."}, "C": {"energy, eV": 2.11, "form": "The guest lies off the sites, 0.87 Å from the nearest. Empty or shared sites: Nb (0.9 Å from the guest), N (1.7 Å from the guest), Nb (2.2 Å from the guest). An atom of N (3.1 Å from the guest) lies off the sites, 1.9 Å from an atom of Nb."}, "D": {"energy, eV": 0.53, "form": "The guest lies off the sites, 1.5 Å from the nearest. Empty sites: Nb (1.5 Å from the guest), Nb (1.7 Å from the guest)."}, "E": {"energy, eV": 0.57, "form": "The guest is on a site of Nb, 0.13 Å from its centre. Empty site: Nb (2.9 Å from the guest)."}, "F": {"energy, eV": 1.51, "form": "The guest is on a site of Nb, 0.12 Å from its centre. Empty site: Nb (3.0 Å from the guest)."}}, "hops": [{"from": "A", "to": "B", "in which": "an atom of Nb moves 3.21 Å", "top, eV": 3.55}, {"from": "B", "to": "C", "in which": "an atom of N moves 1.67 Å", "top, eV": 2.27}, {"from": "C", "to": "D", "in which": "an atom of N moves 1.56 Å", "top, eV": 2.32}, {"from": "D", "to": "E", "in which": "the guest moves 1.57 Å", "top, eV": 0.96}, {"from": "E", "to": "F", "in which": "an atom of Nb moves 3.03 Å", "top, eV": 4.12}, {"from": "F", "to": "F", "in which": "the guest moves 2.88 Å", "top, eV": 2.09}, {"from": "F", "to": "E", "in which": "an atom of Nb moves 3.03 Å", "top, eV": 4.12}, {"from": "E", "to": "D", "in which": "the guest moves 1.57 Å", "top, eV": 0.96}, {"from": "D", "to": "C", "in which": "an atom of N moves 1.56 Å", "top, eV": 2.32}, {"from": "C", "to": "B", "in which": "an atom of N moves 1.67 Å", "top, eV": 2.27}, {"from": "B", "to": "A", "in which": "an atom of Nb moves 3.21 Å", "top, eV": 3.55}]}, "notes_on_the_results": {"doubts": ["The host's atoms are arranged otherwise in the lowest pair than round the lone vacancy. The other methods take r²SCAN's choice for each, which may itself make their binding energies differ."]}, "run_times": ["r²SCAN relaxation of the perfect supercell, in our DFT code (112 atoms): 61 s on 16 vCPUs (AMD EPYC).", "r²SCAN single points at the full cutoff, on the fine mesh with a search for lower electronic states, and on the coarse mesh, in our DFT code, 2 runs (111 to 112 atoms): 877 to 1,091 s each on 16 vCPUs (AMD EPYC).", "single points in PBEsol, RPBE, optB86b-vdW, in our DFT code, 2 runs (111 to 112 atoms): 123 to 143 s each on 8 vCPUs (AMD EPYC).", "relaxations of a reference crystal or molecule in each functional, in our DFT code, 8 runs (1 to 7 atoms): 7 to 106 s each on 8 vCPUs (AMD EPYC).", "a search for forms and paths with the learned potential PET-OMat-S 1.0, which only proposes structures (111 atoms): 704 s on 8 vCPUs (AMD EPYC).", "a stretch of the search for the lowest path, which is many r²SCAN relaxations and elastic bands, in our DFT code, 2 runs (111 atoms): 445 to 698 s each on one H100.", "a search for forms and paths with the learned potential PET-MAD-S 1.6, which only proposes structures (111 atoms): 3,372 s on 8 vCPUs (AMD EPYC).", "r²SCAN single points at the full cutoff, on the fine mesh with a search for lower electronic states, and on the coarse mesh, in our DFT code, 6 runs (111 to 112 atoms): 40 to 65 s each on one H100.", "single points in PBEsol, RPBE, optB86b-vdW, in our DFT code, 2 runs (111 to 112 atoms): 22 to 63 s each on one H100.", "a search for single sites' forms with the learned potential PET-OMat-S 1.0, which only proposes structures, 2 runs (111 to 112 atoms): 134 to 933 s each on 4 vCPUs (AMD EPYC).", "r²SCAN relaxations of one site, in our DFT code, 2 runs (111 to 112 atoms): 303 to 590 s each on 8 vCPUs (AMD EPYC, AMD EPYC 9755)."]}